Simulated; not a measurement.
{"formula": "Sr6Au5Bi", "space_group": "Cmmm", "property": "optical response and colour of a metal", "method": {"name": "r²SCAN", "program": "dft", "known_error": "In our tests on 21 metals, its reflectance near 633 nm missed the measured one by 4 percentage points in the median, but by 19 to 28 in copper, TiN and AuAl₂, and in an earlier test by 38 in VN."}, "notes": ["The spectrum is that of independent particles, without local fields or spin–orbit coupling. The free electrons' damping isn't calculated, but taken as 0.1 eV. The transitions between bands are smeared by 0.1 eV, and their lifetimes, which would smooth peaks and dips, are left out.", "A reflectance is a flat surface's at normal incidence, and the colour is that of its mirror reflection in daylight. They and ε are means over polarisations. The film is free-standing and has that mean ε, and the sunlight is AM1.5G. The sphere is far smaller than the wavelength, and a value for a range is a mean over photon energy.", "r²SCAN puts the filled d bands of Au too high, so any transitions from them begin too low, in a true metal by some tenths of an eV.", "The lowest plasmon is taken as the first energy at which ε₁ rises through zero with an ε₂ under 2, or under 5 if that zero is sharp. The strongest peak of energy loss can lie far higher. Over 8 eV ε₁ often grazes zero, so the plasmon can be many eV wide, and another zero could have counted. Its energy hasn't been tested against measurement."], "structure": {"cell": {"a": 5.441, "b": 16.456, "c": 7.784}, "sites": [["Sr", "4k", 0, 0, 0.2397], ["Sr", "8n", 0, 0.3303, 0.2445], ["Au", "2b", 0.5, 0, 0], ["Au", "4i", 0, 0.1658, 0], ["Au", "4j", 0, 0.171, 0.5], ["Bi", "2c", 0.5, 0, 0.5]], "relaxed_in": "r²SCAN", "starting_structure": "a calculated one from the Alexandria database"}, "values": {"unscreened_plasma_energy_of_free_electrons_eV": 3.28, "least_unscreened_plasma_energy_over_polarisations_eV": 2.81, "polarisation_of_plasmon_and_onset": "along c", "lowest_plasmon_eV": 9.71, "interband_onset_eV": null, "reflectance_percent": {"450 nm": 38, "550 nm": 53, "633 nm": 57, "650 nm": 57}, "permittivity_at_633_nm": {"ε1": -5.8, "ε2": 12}, "interband_ε2": {"0.5 eV": 49, "0.75 eV": 22, "1 eV": 14, "1.25 eV": 18, "1.5 eV": 21, "2 eV": 11, "3 eV": 5.9, "5 eV": 5.1}, "plasmonic_quality_−ε1/ε2_at_633_nm": 0.49, "colour_CIELAB": {"L*": 77, "a*": -1, "b*": 15, "C*": 15}, "sunlight_absorbed_by_an_opaque_piece_percent": 46, "daylight_through_a_10_nm_film_percent": 43, "width_of_hyperbolic_range_eV": 0.0, "absorption_of_a_small_sphere_in_water_um2_per_um3": {"400 to 700 nm": 32, "700 to 1350 nm": 7.8}, "mean_interband_ε2_from_800_to_2500_nm": 21}, "ground_state": {"method": "r²SCAN", "program": "dft", "energy_above_hull_meV_per_atom": 74, "magnetic_order": "none"}, "notes_on_the_results": {"notes": ["The free electrons' plasma energy is 3.28 eV (3.3 along a, 2.8 along b and 3.6 along c). The plasmon is given for light polarised along c, where the crystal conducts best. That polarisation's ε₁ first rises through zero at 1.03 eV, but with an ε₂ of 11 that is too damped to count as a plasmon. The lowest zero that is sharp, or has little loss, is the plasmon at 9.71 eV.", "Up to 8 eV, the mean ε₂ of the transitions between bands has local peaks of 21 at 1.5 eV and 4.1 at 7.1 eV. For light polarised along c, the ε₂ of the transitions between bands is already over 1 at 0.3 eV, the lowest energy that is looked at, so no onset is given. A clear window, in which it stays under 1 just above the plasmon, is looked for only where the plasmon lies under 5 eV.", "At 633 nm, by axis, ε is −7.3 + 13i along a, −7.4 + 12i along b and −2.7 + 10i along c. Depending on the polarisation, it reflects 61% along a, 61% along b and 49% along c, a contrast of 12 points.", "The absorption of a small sphere of it in water has no strong, clear peak between 0.5 and 5 eV, but rises to 71 μm² per μm³ by 5 eV. The sphere's plasmon needs ε₁ near −3.5 and a small ε₂.", "From 2.65 eV to 4.23 eV, ε₁ is negative for one polarisation and positive for another, and that is the widest of several such stretches. But to count as hyperbolic it has to be larger in size than ε₂ in both, and no such range is 0.05 eV wide. Within that stretch it comes nearest at 3.53 eV, where ε is 0.84 + 4.5i along a, 1.1 + 4.5i along b and −1.4 + 5.8i along c."]}, "run_times": {"this_property": ["r²SCAN single point with independent-particle optics (12 atoms, 200 k-points, 100-point k-mesh for the optics, 212 bands, k·p interpolation between the k-points): 2.6 min on 4 vCPUs (Intel Xeon)."]}}